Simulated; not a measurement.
{"formula": "Ba3YIrO6", "space_group": "R-3c", "property": "band gap under pressure", "method": {"name": "r²SCAN, from cells of slightly less and more volume with the shape and atoms relaxed, at 0 K", "program": "dft", "known_error": "In our tests of r²SCAN on nine mostly stiff crystals without moments, the gap's dE/d ln V was on average 1.0 eV from the measured one and its dE/dP 7 meV per GPa, though a soft crystal's error per GPa can be many times that."}, "notes": ["The slopes leave out spin–orbit coupling, which can change them.", "The remaining notes are on the crystal's structure and ground state.", "In our tests on compounds of Rh, Ir, Pd, Pt or Au with oxygen or a halogen, the gap in r²SCAN was typically 30 to 50% narrower than HSE06's, which may itself be too wide.", "With spin–orbit coupling a gap in r²SCAN is usually too narrow, so it needn't be nearer the real one than the gap without."], "structure": {"cell": {"a": 10.286, "c": 11.64}, "sites": [["Ba", "18e", 0.3675, 0, 0.25], ["Y", "6a", 0, 0, 0.25], ["Ir", "6b", 0, 0, 0], ["O", "36f", 0.0184, 0.1684, 0.3857]], "relaxed_in": "r²SCAN", "starting_structure": "a guess, made by putting other elements into another crystal's structure, and relaxing or resizing it with learned potentials"}, "values": {"gap_slope_with_pressure_meV_per_GPa": 20.1, "gap_slope_with_log_volume_eV": -2.21, "least_direct_gap_slope_with_log_volume_eV": -2.27, "hydrostatic_bulk_modulus_GPa": 110}, "ground_state": {"method": "r²SCAN", "program": "dft", "energy_above_hull_meV_per_atom": 0, "band_gap_eV": 2.42, "band_gap_with_spin_orbit_eV": 2.19, "magnetic_order": "none"}, "notes_on_the_results": {"notes": ["With 2% less and more volume (steps of 0.02 in ln V), and the shape and atoms relaxed, the pressure changes by +2.31 and −2.10 GPa, which is a bulk modulus of 110 GPa. Each 1% of volume changes a by 0.37% and c by 0.26%.", "The r²SCAN gap changes by +43 meV when squeezed and by −45 meV when stretched, so dE/d ln V is −2.21 eV and dE/dP is 20.1 meV per GPa.", "The least direct gap changes by +44 meV when squeezed and by −47 meV when stretched, so its dE/d ln V is −2.27 eV and its dE/dP is 20.6 meV per GPa."]}, "run_times": {"this_property": ["r²SCAN relaxation in a fixed cell, 5 runs (22 atoms, 112 k-points): from 11 s (1 step) to 25 s (4 steps) on 16 vCPUs (AMD EPYC), summing to 78 s.", "r²SCAN single point with band energies, 3 runs (22 atoms, 32 k-points, bands at 25 k-points): 8 to 11 s each on 16 vCPUs (AMD EPYC), summing to 29 s.", "Together these used 29 vCPU-minutes."]}}